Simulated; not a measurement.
{"formula": "K2PbBe2F8", "space_group": "R-3m", "property": "vacancy", "of": {"defect": "F vacancy", "site": ["F", "18h", 0.1566, 0.8434, 0.5717], "charge": 0}, "method": {"name": "r²SCAN supercell, relaxed in a fixed cell", "program": "dft", "known_error": "In 25 pure metals the vacancy's energy was 0.3 eV from the measured one on average and up to 1.1 eV off, and five vacancies other than O's in compounds with a gap were 0.2 to 1.1 eV too low; no alloy or metallic compound was checked, and of magnetic compounds only two oxides, whose O vacancies were 0.3 and 0.9 eV too high."}, "notes": ["It is in a supercell of 78 atoms that repeats every 10.7 Å.", "In the compound the chemical potential of F is at most its element's, and wherever it is lower, the vacancy costs less by as much.", "Only the neutral defect was calculated, though in a crystal with a gap a charged one may cost less.", "An element's sites are numbered in the order in which the structure lists them.", "The values leave out spin–orbit coupling.", "The remaining notes are on the crystal's structure and ground state.", "Without spin–orbit coupling, the gap in r²SCAN of a halide of Tl or Pb is typically about 10% too narrow.", "With spin–orbit coupling a gap in r²SCAN is usually too narrow, so it needn't be nearer the real one than the gap without."], "structure": {"cell": {"a": 5.401, "c": 20.465}, "sites": [["K", "6c", 0, 0, 0.2025], ["Pb", "3a", 0, 0, 0], ["Be", "6c", 0, 0, 0.403], ["F", "6c", 0, 0, 0.3279], ["F", "18h", 0.1566, 0.8434, 0.5717]], "relaxed_in": "r²SCAN", "starting_structure": "a measured one from the Crystallography Open Database"}, "values": {"formation_energy_with_its_atom_put_in_its_element_eV": 6.26, "the_same_with_no_atom_moved_eV": 6.72, "element_as": "F₂ molecules", "change_of_net_moment_muB": 1.0}, "ground_state": {"method": "r²SCAN", "program": "dft", "energy_above_hull_meV_per_atom": 0, "magnetic_order": "none"}, "notes_on_the_results": {"notes": ["Of the sites that DFT relaxed, the cheapest is F2.", "Relaxing moves the nearest atom, Be, by 0.22 Å outwards. The distances that shorten by 0.4 Å or more, to under 3.6 Å, are 6 F–Pb from 3.12 to 2.61 Å, 3 F–Pb from 3.12 to 2.67 Å and 1 F–F from 3.26 to 2.85 Å.", "The crystal's gap in r²SCAN is 6.14 eV, and the vacancy leaves 1.0 electrons in it, about 4.0 eV above the valence band, and 1.0 empty states in it, about 5.6 eV above the valence band.", "The vacancy is set against the supercell relaxed without it, which lies 0.14 eV under the undistorted crystal. A learned potential (PET-OMat) gave DFT its first guesses. It finds the crystal itself ready to distort, as DFT does, so it didn't look for other minima, and one may be lower. DFT also started from the undistorted crystal, and that gave the form that counts. Also relaxed: F1 from the undistorted crystal, 0.08 eV higher (its largest move is Be's 0.49 Å, its shortest new contact is F–Pb at 2.56 Å and its highest filled level lies about 4.4 eV above the valence band); F1 from its first guess, 0.15 eV higher (its largest move is Be's 0.57 Å, its shortest new contact is F–Pb at 2.56 Å and its highest filled level lies about 4.4 eV above the valence band); F2 from its first guess, 0.39 eV higher (its largest move is F's 1.08 Å, its shortest new contact is Be–F at 1.67 Å and its highest filled level lies about 5.3 eV above the valence band)."]}, "run_times": {"this_property": ["The learned potential PET-OMat, relaxations of a supercell with a vacancy (77 atoms, 2 defect positions): 99 s on 16 vCPUs (AMD EPYC).", "r²SCAN relaxation in a fixed cell, 9 runs (8 k-points): from 14 s (78 atoms, 5 steps) to 90 s (77 atoms, spin-polarised, 7 steps) on 16 vCPUs, summing to 8.7 min.", "r²SCAN single point, 14 runs: from 17 s to 4.8 min (both of those: 77 atoms, 8 k-points, spin-polarised) on 16 vCPUs, summing to 16 min.", "r²SCAN single point, 2 runs (13 atoms): 12 s (48 k-points) and 15 s (108 k-points) on 4 vCPUs (Intel Xeon).", "Together these used 7.1 vCPU-hours.", "Its runs, timed or not, include those on the perfect crystal, but not any shared ones behind its element's energy."]}}